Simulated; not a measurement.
{"formula": "Sr2Al2Si", "space_group": "C2/m", "property": "plasma frequency and Fermi velocity", "method": {"name": "r²SCAN", "program": "The DFT code and BoltzTraP2 26.3.1", "known_error": "In our tests on 28 metals, its plasma frequencies missed the measured ones by 13% in the median and were mostly too high, most of all in the magnets Fe and FeSn, at 1.7 and 2.6 times the measured."}, "notes": ["BoltzTraP2 interpolated the bands from 1662 irreducible k-points. The sums over the Fermi surface are at 300 K, without spin–orbit coupling. The plasma frequency is Drude's, unscreened. All electrons are taken to have one mean free path λ, which isn't calculated. Correlations that make electrons heavier are left out."], "values": {"plasma_frequency_eV": 2.56, "rms_fermi_velocity_1e5_m_per_s": 5.15, "resistivity_times_mean_free_path_1e-16_ohm_m2": 39.9, "lowest_plasma_frequency_eV": 1.04, "highest_plasma_frequency_eV": 3.79, "resistivity_times_mean_free_path_along_best_axis_1e-16_ohm_m2": 19.0, "resistivity_times_mean_free_path_along_worst_axis_1e-16_ohm_m2": 203}, "structure": {"cell": {"a": 12.401, "b": 4.228, "c": 11.602, "beta": 113.5}, "sites": [["Sr", "4i", 0.109, 0, 0.3951], ["Sr", "4i", 0.2861, 0, 0.8554], ["Al", "4i", 0.0327, 0, 0.9103], ["Al", "4i", 0.3916, 0, 0.3842], ["Si", "4i", 0.4352, 0, 0.1864]], "relaxed_in": "r²SCAN", "starting_structure": "a calculated one from the Alexandria database"}, "ground_state": {"method": "r²SCAN", "program": "dft", "energy_above_hull_meV_per_atom": 69, "magnetic_order": "none"}, "notes_on_the_results": {"notes": ["The plasma frequency is 3.79 eV along b, 2.04 at 3° from a and 1.04 at 3° from the normal to the ab plane, with a root mean square of 2.56. On their own k-mesh, these sums have 0.26 states per eV and atom at the Fermi level.", "The resistivity times λ is 19.0 × 10⁻¹⁶ Ω m² along b, 56.6 at 4° from a and 203 at 4° from the normal to the ab plane, with a harmonic mean of 39.9."]}, "run_times": {"this_property": ["r²SCAN single point with band energies, 7 runs (10 atoms, 180 k-points): from 9 s (bands at 82 k-points) to 47 s (bands at 1,662 k-points) on 16 vCPUs (AMD EPYC), summing to 1.9 min.", "BoltzTraP2, band interpolation and Boltzmann transport, 4 runs (10 atoms, 5 bands): from 2 s (82 irreducible k-points) to 13 s (1,662 irreducible k-points) on 4 vCPUs (AMD EPYC), summing to 21 s.", "Together these used 32 vCPU-minutes."]}}